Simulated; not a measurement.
{"formula": "AgAsSe2", "space_group": "P4mm", "property": "optical response and colour of a metal", "method": {"name": "r²SCAN", "program": "dft", "known_error": "In our tests on 21 metals, its reflectance near 633 nm missed the measured one by 4 percentage points in the median, but by 19 to 28 in copper, TiN and AuAl₂, and in an earlier test by 38 in VN."}, "notes": ["The spectrum is that of independent particles, without local fields or spin–orbit coupling. The free electrons' damping isn't calculated, but taken as 0.1 eV. The transitions between bands are smeared by 0.1 eV, and their lifetimes, which would smooth peaks and dips, are left out.", "r²SCAN puts the filled d bands of Ag too high, so any transitions from them begin too low, in a true metal by some tenths of an eV.", "The remaining notes are on the crystal's structure and ground state.", "r²SCAN puts Cu's and Ag's filled d levels too high, so such a compound's gap is typically 0.6 to 1.1 eV too narrow, and can close."], "caution": "Some of these results are doubtful; see the notes after them.", "structure": {"cell": {"a": 3.843, "c": 6.132}, "sites": [["Ag", "1a", 0, 0, 0], ["As", "1b", 0.5, 0.5, 0.4937], ["Se", "1a", 0, 0, 0.5668], ["Se", "1b", 0.5, 0.5, 0.1118]], "relaxed_in": "r²SCAN", "starting_structure": "a calculated one from the Alexandria database"}, "values": {"unscreened_plasma_energy_of_free_electrons_eV": null, "polarisation_of_plasmon_and_onset": "none, as they are those of the mean ε", "lowest_plasmon_eV": null, "interband_onset_eV": null, "reflectance_percent": {"450 nm": 52, "550 nm": 58, "633 nm": 61, "650 nm": 61}, "permittivity_at_633_nm": {"ε1": -9.4, "ε2": 12}, "interband_ε2": {"0.5 eV": 20, "0.75 eV": 65, "1 eV": 66, "1.25 eV": 56, "1.5 eV": 32, "2 eV": 12, "3 eV": 6.0, "5 eV": 7.7}, "plasmonic_quality_−ε1/ε2_at_633_nm": 0.76, "colour_CIELAB": {"L*": 81, "a*": 0, "b*": 6, "C*": 6}, "sunlight_absorbed_by_an_opaque_piece_percent": 41, "daylight_through_a_10_nm_film_percent": 33, "width_of_hyperbolic_range_eV": 0.99, "absorption_of_a_small_sphere_in_water_um2_per_um3": {"400 to 700 nm": 18, "700 to 1350 nm": 2.7}, "mean_interband_ε2_from_800_to_2500_nm": 53}, "ground_state": {"method": "r²SCAN", "program": "dft", "energy_above_hull_meV_per_atom": 43, "magnetic_order": "none"}, "notes_on_the_results": {"notes": ["A reflectance is a flat surface's at normal incidence, and the colour is that of its mirror reflection in daylight. They and ε are means over polarisations. The film is free-standing, and the sunlight is AM1.5G. The sphere is far smaller than the wavelength, and a value for a range is a mean over photon energy.", "The crystal is so anisotropic that the film is calculated from the whole tensor of ε, and not from its mean. The film's value is the daylight that passes through flat grains which are much wider than the wavelength, averaged over all their orientations, for unpolarised light that falls face on. A single crystal 10 nm thick would pass 23 to 42%, depending on its orientation. A film whose grains are far smaller than its thickness would pass 34%, by Bruggeman's effective medium. We haven't tested either model of the grains against a measured film, and grains of a size between them can give a value outside both.", "In this method it is a semimetal, whose few free carriers depend on how the Fermi level is smeared. Their plasma energy comes out about 0.7 eV (0.9 across c and 0.2 along c), which is too rough to count as a value, and the plasmon gets none either.", "Up to 8 eV, the mean ε₂ of the transitions between bands has local peaks of 66 at 1.0 eV and 10 at 5.4 eV. It is already over 1 at 0.3 eV, the lowest energy that is looked at, so no onset is given.", "At 633 nm, by axis, ε is −19 + 16i across c and 9.3 + 4.9i along c. Depending on the polarisation, it reflects 76% across c and 29% along c, a contrast of 47 points.", "Between 0.5 and 5 eV, a small sphere of it in water absorbs with its most prominent peak at 3.52 eV, where its cross-section for each volume is 49 μm² per μm³ and ε is −1.8 + 5.1i for the polarisation that absorbs most. The sphere's plasmon needs ε₁ near −3.5 and a small ε₂.", "From 1.68 eV to 2.67 eV the crystal is hyperbolic: ε₁ is negative for one polarisation and positive for another, and in both larger in size than ε₂. The loss matters least at 1.96 eV, where ε is −19 + 16i across c and 9.3 + 4.9i along c. Its lower end is set by the negative ε₁, and just beyond it ε is −28 + 29i across c. Its upper end is set by the negative ε₁, and just beyond it ε is −7.3 + 7.3i across c.", "The remaining notes are on the crystal's structure and ground state.", "The crystal lies 43 meV per atom above another structure of this formula, one built by analogy with a form of AgAsS₂, in space group R-3."]}, "run_times": {"this_property": ["r²SCAN single point with independent-particle optics (4 atoms, 640 k-points, 320-point k-mesh for the optics, 61 bands, k·p interpolation between the k-points): 38 s on 4 vCPUs (AMD EPYC)."]}}